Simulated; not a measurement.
{"reaction": "Te(iPr)2 + HF → Te(iPr)F + C3H8", "what": "Exchange of iPr in diisopropyltellurium with HF, in the gas", "ligands": {"iPr": "isopropyl"}, "about": "Each species is calculated as one uncharged molecule in vacuum, in its lowest form found, whatever its form in a real solid, liquid or vapour. Molecules are chosen to fill series, and some have never been made.", "series": ["Exchange of X in TeX2 with HF, in the gas", "Exchange of iPr in Te(iPr)2 with a co-reactant, in the gas"], "method": {"program": "The DFT code, in Gaussian basis sets, with all electrons and scalar relativity (X2C).", "structures": "Shapes, conformers and spins were searched with the learned potential OrbMol-v2. The lowest few of each spin were then relaxed in PBE0-D3(BJ), which also gave the harmonic vibrations. That used x2c-TZVPPall on C and H, and the energies' basis on other atoms.", "energies": "Single points on those structures, each with a search for lower electronic states, in x2c-TZVPPall (quadruple zeta from K on) with added diffuse functions, and with no counterpoise correction. Open shells are unrestricted, and so is a singlet where that lowers it. Each species has the spin that is lowest in ωB97M-V, which is the main method. ωB97M(2) is a double hybrid.", "CCSD(T)": "On restricted Hartree–Fock orbitals, in x2c-TZVPPall, plus MP2's change on going to x2c-QZVPPall with added diffuse functions. Hf to Hg instead have cc-pwCVTZ-PP and cc-pwCVQZ-PP, with core potentials. The valence is correlated, with any shells just under it, and the rest is frozen. It isn't extrapolated to a complete basis.", "thermal_terms": "An ideal gas at 1 bar, of rigid rotors with PBE0-D3(BJ)'s unscaled harmonic vibrations. The entropy of modes under about 100 cm⁻¹ is damped by Grimme's formula. Only one conformer counts, so entropies and free energies of floppy molecules are rough. All the methods share these terms, and the spin–orbit shift.", "charges_and_bond_orders": "Intrinsic charges and spin populations come from the DFT code's own form of intrinsic atomic orbitals, and bond orders are Wiberg–Mayer indices in similar orbitals.", "spin_orbit_coupling": "Its shift is that of self-consistent two-component PBE0, in a triple-zeta basis with spin–orbit core potentials on heavy atoms. A light degenerate radical has its first-order lowering instead, and a free F, Cl or Br atom has its hydride's shift plus that lowering (an atom's from the DFT code's built-in PBE atom)."}, "check_against_measurements": "This reaction counts as unchecked, as the check had too few cases like it. On 30 measured exchange enthalpies (nearly all the mean, per ligand, of replacing all of a centre's halides, methyls or hydrides with HF or water), ωB97M-V is off by a mean of 5 kJ/mol (11%), and passes the marks that were set beforehand.", "check_of_the_search": "Of 139 random reactions that were searched again, with 2.5 times the effort and other random starts, 0 of 263 species and 2 of 32 saddles came out over 4 kJ/mol lower. The largest fall in a barrier was 41 kJ/mol (13%). The reaction enthalpies moved by a mean of 0.1 kJ/mol (0.04%). That leaves out 1 whose repeat hadn't ended.", "products_less_reactants": {"enthalpy_at_298_K_kJ_per_mol": {"ωB97M-V": 4.1, "PBE0-D3(BJ)": 13.3, "r²SCAN-D4": 1.9, "ωB97M(2)": 10.8, "CCSD(T)": 23.1}, "agreement": "The 5 values leave its sign open, as at least one is within 4 kJ/mol of zero. They span 21 kJ/mol, or 513% of ωB97M-V's.", "its_parts_kJ_per_mol": {"ωB97M-V electronic energy": 4.5, "spin–orbit shift": -2.3, "PBE0-D3(BJ) zero-point energy": 5.2, "heating to 298 K": -3.3}, "PBE0-D3(BJ)_entropy_at_298_K_J_per_mol_K": 40, "ωB97M-V_Gibbs_energy_at_1_bar_kJ_per_mol": {"298 K": -8, "500 K": -16, "700 K": -24}, "D3(BJ)_dispersion's_part_of_PBE0's_value_kJ_per_mol": 12.6}, "barrier": {"path": "One step, in the reactant's spin, in which one molecule of the co-reactant binds to the centre, and passes a hydrogen to the leaving ligand's donor atom. No other mechanism was searched, and one may be faster. Any complex of the two reactants isn't calculated here. Where a Lewis acid meets a base such as NH3 or H2O, the barrier from their complex can be higher by 100 kJ/mol or more.", "search": "It's the lowest found in 24 tries with the learned potential OrbMol-v2, refined in PBE0-D3(BJ). It was followed downhill to both sides in PBE0-D3(BJ) too.", "check_against_measurements": "This kind of step is unchecked, as the check had no such case. A check on 9 measured activation energies (of β-hydride elimination from alkyls of B, Al and Ga, and of the decay of SiH4, Si2H6 and GeH4) missed its marks, as only 5 gave a saddle in PBE0. With ωB97M-V added for such saddles, 9 of the same cases give one, and ωB97M-V is off by a mean of 10 kJ/mol (6.3%), and most on Si2H6, whose saddle lies under its products. Its changes between like molecules are 83% off, and too few are clear for a verdict.", "from_the_separate_reactants_to_the_saddle_without_tunnelling": {"enthalpy_at_298_K_kJ_per_mol": {"ωB97M-V": 208.9, "PBE0-D3(BJ)": 200.3, "r²SCAN-D4": 183.7, "ωB97M(2)": 216.6, "CCSD(T)": 225.4}, "agreement": "The 5 values agree on its sign. They span 42 kJ/mol, or 20% of ωB97M-V's.", "its_parts_kJ_per_mol": {"ωB97M-V electronic energy": 222.1, "spin–orbit shift": -4.1, "PBE0-D3(BJ) zero-point energy": -5.6, "heating to 298 K": -3.5}, "PBE0-D3(BJ)_entropy_at_298_K_J_per_mol_K": -128, "ωB97M-V_Gibbs_energy_at_1_bar_kJ_per_mol": {"298 K": 247, "500 K": 274, "700 K": 301}, "D3(BJ)_dispersion's_part_of_PBE0's_value_kJ_per_mol": -4.9}, "saddle_in_PBE0-D3(BJ)": {"imaginary_wavenumber_cm⁻¹": 886, "breaking": [{"bond": "F–H", "length_Å": 1.362, "order": 0.2}, {"bond": "Te–C", "length_Å": 2.582, "order": 0.34}], "forming": [{"bond": "C–H", "length_Å": 1.256, "order": 0.52}, {"bond": "Te–F", "length_Å": 2.281, "order": 0.26}], "moving_hydrogen's_intrinsic_charge_e": 0.27, "centre's_intrinsic_charge_e": 0.59, "atoms_Å": "Te 0.000 0.000 0.000; C 2.897 -0.465 -1.105; C 1.653 -1.236 -0.724; C 0.991 -1.888 -1.927; H 3.645 -1.138 -1.538; H 2.666 0.303 -1.846; H 3.361 0.029 -0.250; H 1.868 -1.991 0.034; H 0.634 -1.141 -2.644; H 1.714 -2.511 -2.461; H 0.149 -2.524 -1.644; C 2.334 1.707 2.075; C 1.557 0.403 2.020; C 1.172 -0.162 3.379; H 2.594 2.062 1.078; H 3.259 1.562 2.642; H 1.750 2.485 2.568; H 2.120 -0.344 1.469; H 2.077 -0.350 3.966; H 0.625 -1.100 3.279; H 0.544 0.539 3.928; F -0.803 1.432 1.584; H 0.426 0.863 1.727"}}, "rates": {"method": "Transition-state theory for this one path, with no tunnelling or recrossing, for a free precursor molecule in 100 Pa of the co-reactant. It's capped where the step or its reverse would outrun the collisions of hard spheres 5 Å across. Where the two bind by over about 90 kJ/mol, most of the precursor can be held as their complex, and reacts more slowly than this. It's the forward rate alone, in the high-pressure limit, so a small molecule at a reactor's pressure can be far slower, and a surface far faster. The rates aren't checked against measurements, and an error of 10 kJ/mol changes one 8-fold at 300 °C. The methods share their entropies, whose error can be tenfold too, and isn't in the spread.", "200 °C": {"log10_of_the_rate_per_s": {"ωB97M-V": -19.8, "PBE0-D3(BJ)": -18.9, "r²SCAN-D4": -17.1, "ωB97M(2)": -20.7, "CCSD(T)": -21.7}, "spread_across_methods_in_powers_of_ten": 4.6, "in_ωB97M-V": {"set_by": "the saddle", "ΔH_kJ_per_mol": 209, "log10_of_the_prefactor_of_exp(−ΔH/RT)_per_s": 3.2}}, "300 °C": {"log10_of_the_rate_per_s": {"ωB97M-V": -15.8, "PBE0-D3(BJ)": -15.0, "r²SCAN-D4": -13.5, "ωB97M(2)": -16.5, "CCSD(T)": -17.3}, "spread_across_methods_in_powers_of_ten": 3.8, "in_ωB97M-V": {"set_by": "the saddle", "ΔH_kJ_per_mol": 209, "log10_of_the_prefactor_of_exp(−ΔH/RT)_per_s": 3.3}}, "400 °C": {"log10_of_the_rate_per_s": {"ωB97M-V": -12.9, "PBE0-D3(BJ)": -12.2, "r²SCAN-D4": -10.9, "ωB97M(2)": -13.5, "CCSD(T)": -14.2}, "spread_across_methods_in_powers_of_ten": 3.2, "in_ωB97M-V": {"set_by": "the saddle", "ΔH_kJ_per_mol": 209, "log10_of_the_prefactor_of_exp(−ΔH/RT)_per_s": 3.3}}}, "species": [{"species": "Te(iPr)2", "name": "diisopropyltellurium", "formula": "C6H14Te", "spin": "singlet", "starts_relaxed": {"by the learned potential": 32, "by DFT, until clearly higher": 3}, "in_PBE0-D3(BJ)": {"bonds_to_the_centre": [{"ligand": "iPr", "count": 2, "distances_Å": {"Te–C": 2.166}, "bond_order": 0.94, "relaxed_force_constant_N_per_m": 192, "ligand's_intrinsic_charge_e": -0.1}], "angles_degrees": {"C–Te–C": [97]}, "centre's_charge_e": {"intrinsic": 0.2, "Bader": 0.34}, "dipole_moment_D": 1.64, "highest_filled_level_eV": -5.6, "orbital_gap_eV": 5.2, "zero_point_energy_kJ_per_mol": 491.5, "entropy_at_298_K_J_per_mol_K": 419, "strongest_harmonic_infrared_bands_[cm⁻¹,km/mol]": [[1175, 57], [1224, 58], [3030, 156], [3103, 72], [3127, 73]], "atoms_Å": "Te 0.000 0.000 0.000; C -1.734 -1.305 -2.172; C -0.291 -0.907 -1.945; C 0.207 0.071 -2.991; H -2.087 -2.022 -1.430; H -2.388 -0.432 -2.134; H -1.844 -1.769 -3.158; H 0.348 -1.792 -1.942; H 1.254 0.337 -2.836; H 0.116 -0.370 -3.989; H -0.382 0.991 -2.982; C -0.713 -1.226 2.643; C -0.816 -1.621 1.182; C -0.122 -2.935 0.892; H 0.331 -1.109 2.946; H -1.234 -0.290 2.851; H -1.154 -2.004 3.273; H -1.867 -1.679 0.896; H -0.211 -3.228 -0.155; H 0.941 -2.875 1.135; H -0.565 -3.734 1.497"}}, {"species": "HF", "name": "hydrogen fluoride", "formula": "HF", "smiles": "F", "spin": "singlet"}, {"species": "Te(iPr)F", "name": "fluoro(isopropyl)tellurium", "formula": "C3H7FTe", "spin": "singlet", "starts_relaxed": {"by the learned potential": 24, "by DFT, until clearly higher": 2}, "in_PBE0-D3(BJ)": {"bonds_to_the_centre": [{"ligand": "iPr", "count": 1, "distances_Å": {"Te–C": 2.148}, "bond_order": 0.94, "relaxed_force_constant_N_per_m": 193, "ligand's_intrinsic_charge_e": -0.08}, {"ligand": "F", "count": 1, "distances_Å": {"Te–F": 1.919}, "bond_order": 0.66, "relaxed_force_constant_N_per_m": 360, "ligand's_intrinsic_charge_e": -0.57}], "angles_degrees": {"C–Te–F": [94]}, "centre's_charge_e": {"intrinsic": 0.65, "Bader": 0.82}, "dipole_moment_D": 2.88, "highest_filled_level_eV": -6.09, "orbital_gap_eV": 4.09, "zero_point_energy_kJ_per_mol": 249.9, "entropy_at_298_K_J_per_mol_K": 363, "strongest_harmonic_infrared_bands_[cm⁻¹,km/mol]": [[608, 76], [1179, 21], [1229, 35], [3033, 49], [3108, 21]], "atoms_Å": "Te 0.000 0.000 0.000; C 0.816 2.313 1.794; C -0.368 1.394 1.592; C -1.646 2.132 1.237; H 0.635 2.966 2.654; H 0.976 2.943 0.916; H 1.733 1.755 1.983; H -0.528 0.776 2.477; H -2.495 1.457 1.104; H -1.904 2.827 2.041; H -1.525 2.721 0.324; F 1.658 -0.629 0.733"}}, {"species": "C3H8", "name": "propane", "formula": "C3H8", "smiles": "CCC", "spin": "singlet"}], "run_times": ["search over shapes, conformers and spins, with the learned potential OrbMol-v2, 4 runs (2 to 21 atoms): 10 to 123 s each on 4 vCPUs (AMD EPYC).", "PBE0-D3(BJ) relaxations and vibrations, in the DFT code (21 atoms): 241 s on 8 vCPUs (AMD EPYC).", "single points in four functionals, with PBE0's charges and bond orders, in the DFT code, 2 runs (21 to 23 atoms): 132 to 286 s each on 8 vCPUs (AMD EPYC).", "PBE0-D3(BJ) relaxations and vibrations, in the DFT code, 3 runs (2 to 12 atoms): 4 to 181 s each on 4 vCPUs (AMD EPYC).", "single points in four functionals, with PBE0's charges and bond orders, in the DFT code, 3 runs (2 to 12 atoms): 9 to 204 s each on 4 vCPUs (AMD EPYC).", "PBE0 single points without and with spin–orbit coupling, in the DFT code, 2 runs (21 to 23 atoms): 13 to 27 s each on 8 vCPUs (AMD EPYC).", "CCSD(T) in a triple-zeta basis, and MP2 in a quadruple-zeta one, in the DFT code, 2 runs (21 to 23 atoms): 268 to 530 s each on 32 vCPUs (AMD EPYC).", "PBE0 single points without and with spin–orbit coupling, in the DFT code, 3 runs (2 to 12 atoms): 3 to 16 s each on 4 vCPUs (AMD EPYC).", "CCSD(T) in a triple-zeta basis, and MP2 in a quadruple-zeta one, in the DFT code (2 atoms): 3 s on 4 vCPUs (AMD EPYC).", "CCSD(T) in a triple-zeta basis, and MP2 in a quadruple-zeta one, in the DFT code (12 atoms): 54 s on 16 vCPUs (AMD EPYC).", "CCSD(T) in a triple-zeta basis, and MP2 in a quadruple-zeta one, in the DFT code (11 atoms): 12 s on 8 vCPUs (AMD EPYC).", "search for the saddle point, with the learned potential OrbMol-v2 (23 atoms): 313 s on 4 vCPUs (AMD EPYC).", "PBE0-D3(BJ) saddle search and vibrations, in the DFT code (23 atoms): 577 s on 8 vCPUs (AMD EPYC)."]}